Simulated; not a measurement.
{"formula": "Be2Ge2AsP3", "space_group": "C2", "property": "Seebeck coefficient against doping and temperature", "of": {"carriers": "electrons"}, "method": {"name": "Boltzmann equation at a constant relaxation time, on r²SCAN's bands with spin–orbit coupling", "program": "The DFT code and BoltzTraP2 26.3.1", "known_error": "In our tests on 18 doped crystals with gaps under 1 eV in r²SCAN, it missed 76 measured coefficients by 24 μV/K in the median, and nine in ten by under 100."}, "notes": ["BoltzTraP2 interpolated the bands from 617 k-points that symmetry leaves distinct, and misses further points near the edges by about 1 meV.", "Each mass is that of one parabolic band with as many electrons and the same conductivity or Seebeck coefficient. Those are of the electrons alone, and count the undoped crystal's own among them.", "The values without an axis are for grains of all orientations side by side. In so low a symmetry the axes are the conductivity's principal ones, which are found anew at each doping and temperature.", "While one sign of carrier conducts, the coefficient depends on how the relaxation time changes with energy, and not on its length. The second set of values has scattering in proportion to the density of states, which in doped crystals missed measurements by more, nearly always falling short, and sometimes had the wrong sign.", "Doping only moves the Fermi level in the static crystal's bands, which is crude at 10²¹ per cm³. Phonon drag and polarons are left out, and whether the crystal can be so doped or so heated isn't calculated."], "caution": "Some of these results are doubtful; see the notes after them.", "values": {"net_doping_per_cm3": [1e+18, 1e+19, 1e+20, 1e+21], "seebeck_coefficient_microvolt_per_K": {"300 K": [-428, -238, -93, -35], "600 K": [-538, -342, -169, -72], "900 K": [-577, -413, -230, -108]}, "seebeck_coefficient_with_scattering_by_density_of_states_microvolt_per_K": {"300 K": [-364, -179, -48, -8], "600 K": [-463, -269, -101, -21], "900 K": [-502, -328, -147, -38]}, "seebeck_coefficient_by_axis_microvolt_per_K": {"best conducting": {"300 K": [-423, -231, -88, -34], "600 K": [-530, -335, -164, -70], "900 K": [-573, -407, -225, -105]}, "second": {"300 K": [-431, -240, -93, -34], "600 K": [-538, -343, -168, -70], "900 K": [-580, -412, -228, -105]}, "third": {"300 K": [-437, -252, -102, -40], "600 K": [-555, -359, -182, -79], "900 K": [-580, -431, -245, -116]}}, "conductivity_over_relaxation_time_1e18_per_ohm_m_s": {"300 K": [0.066, 0.65, 6.0, 48], "600 K": [0.061, 0.6, 5.7, 48], "900 K": [0.059, 0.56, 5.5, 48]}, "conductivity_over_relaxation_time_by_axis_1e18_per_ohm_m_s": {"best conducting": {"300 K": [0.09, 0.88, 7.5, 57], "600 K": [0.078, 0.77, 7.1, 56], "900 K": [0.073, 0.7, 6.6, 56]}, "second": {"300 K": [0.077, 0.77, 7.2, 56], "600 K": [0.072, 0.72, 6.8, 55], "900 K": [0.069, 0.67, 6.5, 55]}, "third": {"300 K": [0.031, 0.31, 3.3, 33], "600 K": [0.032, 0.32, 3.3, 33], "900 K": [0.034, 0.33, 3.3, 33]}}, "undoped_seebeck_coefficient_microvolt_per_K": {"600 K": 73, "900 K": 73}, "undoped_seebeck_coefficient_with_scattering_by_density_of_states_microvolt_per_K": {"600 K": -27, "900 K": -48}, "undoped_seebeck_coefficient_by_axis_microvolt_per_K": {"best conducting": {"600 K": 113, "900 K": 81}, "second": {"600 K": -16, "900 K": 10}, "third": {"600 K": 146, "900 K": 158}}, "undoped_conductivity_over_relaxation_time_1e18_per_ohm_m_s": {"600 K": 0.00031, "900 K": 0.016}, "undoped_conductivity_over_relaxation_time_by_axis_1e18_per_ohm_m_s": {"best conducting": {"600 K": 0.00039, "900 K": 0.02}, "second": {"600 K": 0.00034, "900 K": 0.018}, "third": {"600 K": 0.00019, "900 K": 0.011}}, "undoped_carriers_of_each_sign_per_cm3": {"600 K": 2400000000000000.0, "900 K": 1.3e+17}, "fermi_level_above_the_conduction_band_bottom_eV": {"300 K": [-0.06, 0.01, 0.12, 0.4], "600 K": [-0.19, -0.06, 0.09, 0.39], "900 K": [-0.34, -0.16, 0.05, 0.37]}, "conductivity_mass_in_electron_masses": {"300 K": [0.43, 0.43, 0.47, 0.58], "600 K": [0.47, 0.47, 0.49, 0.59], "900 K": [0.5, 0.5, 0.52, 0.59]}, "seebeck_mass_in_electron_masses": {"300 K": [0.6, 0.61, 0.71, 1.2], "600 K": [0.7, 0.71, 0.78, 1.2], "900 K": [0.82, 0.83, 0.89, 1.3]}, "highest_power_factor_over_relaxation_time_1e10_W_per_m_K2_s": {"300 K": 6.1, "600 K": 25, "900 K": 55}, "doping_at_that_power_factor_per_cm3": {"300 K": 1e+21, "600 K": 1e+21, "900 K": 1e+21}, "seebeck_coefficient_at_that_power_factor_microvolt_per_K": {"300 K": -35, "600 K": -72, "900 K": -108}, "with_a_coefficient_of_at_least_100_microvolt_per_K": {"highest_power_factor_over_relaxation_time_1e10_W_per_m_K2_s": {"300 K": 5.2, "600 K": 20}, "doping_at_that_power_factor_per_cm3": {"300 K": 8e+19, "600 K": 4e+20}, "seebeck_coefficient_at_that_power_factor_microvolt_per_K": {"300 K": -104, "600 K": -101}}, "gap_of_these_bands_eV": 0.99}, "structure": {"cell": {"a": 11.739, "b": 5.235, "c": 5.241, "beta": 116.47}, "sites": [["Be", "4c", 0.1283, 0, 0.87], ["Ge", "4c", 0.1265, 0.513, 0.3815], ["As", "2a", 0, 0.2265, 0], ["P", "2b", 0, 0.7838, 0.5], ["P", "4c", 0.2499, 0.2571, 0.7739]], "relaxed_in": "r²SCAN", "starting_structure": "a calculated one from the Open Quantum Materials Database"}, "ground_state": {"method": "r²SCAN", "program": "dft", "energy_above_hull_meV_per_atom": 4, "magnetic_order": "none"}, "notes_on_the_results": {"notes": ["The undoped crystal's own electrons and holes change the coefficient by 10 μV/K or more up to 10¹⁸ per cm³ at 900 K, and the second set's often at heavier doping and lower temperature too. Those values hang on the gap, and on giving electrons and holes the same relaxation time. r²SCAN usually makes a gap too narrow. HSE06 gives these bands a gap of 1.44 eV.", "The bands have a gap of 0.99 eV, against a gap of 1.03 eV without spin–orbit coupling.", "Within 0.3 eV of their bottom, the conduction bands have minima at a point near k = (0.9, 0, 0) (2 valleys) and at the zone-boundary point k = (1, 0, 0) (one valley, 0.06 eV higher). Here k is in the reciprocal axes of the conventional cell. Valleys with a barrier of under 15 meV between them count as one.", "The undoped values hang on the gap, and the coefficient above all on the assumption that electrons and holes have the same relaxation time. At 600 and 900 K the two sets disagree even in its sign, so the bands alone don't settle it. At 600 K they hold only for a perfect crystal, since a real one's defects can outnumber so few carriers. At 300 K the gap is too wide for the sums to give them.", "The highest power factor is sought among the dopings of 10¹⁷ to 10²¹ per cm³ that give the coefficient the carriers' own sign, and leave the Fermi level within 0.5 eV of the gap. At 300, 600 and 900 K it is still rising at one of those limits. At 300 and 600 K its coefficient is under 100 μV/K in size, so the carriers' own conduction of heat would leave a poor thermoelectric.", "The remaining notes are on the crystal's structure and ground state.", "At its size, the gap in r²SCAN is typically 20 to 40% too narrow, by our tests, and can be under half the real one."]}, "run_times": {"this_property": ["r²SCAN+SOC single point with band energies, 4 runs (8 atoms, 72 k-points): from 14 s (bands at 72 k-points) to 38 s (bands at 261 k-points) on 16 vCPUs (AMD EPYC), summing to 1.7 min.", "BoltzTraP2, band interpolation and Boltzmann transport (8 atoms, 14 bands, 617 irreducible k-points): 42 s on 4 vCPUs (AMD EPYC).", "BoltzTraP2, band interpolation and search for valleys (8 atoms, 14 bands, 617 irreducible k-points): 43 s on 4 vCPUs (AMD EPYC).", "Together these used 33 vCPU-minutes."]}}